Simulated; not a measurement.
{"series": "Permittivity and gap: perovskite SrZrO₃ with 1 M for Zr and 1 Nb for Zr in 8 formula units, in the lowest arrangement found, stress-free", "what_changes": "M", "about": "These values are gathered from the members' own records, and the series may have further members that aren't given here. A pair of members is compared in the methods that have both. The methods disagree on it if two put it in opposite orders, each by more than any stated margin, and it's otherwise too close to tell if one is within that margin. Signs are counted likewise. A percentage is null where the mean size is within the margin. Agreement between methods doesn't show that they're right.", "quantities": [{"quantity": "1000 over the mean static permittivity", "methods_and_checks": ["DFT in VASP at 0 K, in small ordered cells, from structures that the learned potential PET-MAD proposed. Each functional has its own relaxations. A ferroelectric cell's permittivity is that of one frozen domain. So a dopant or strain that makes it more polar can lower it here, and yet raise it at room temperature, by bringing the Curie point nearer. No such permittivity has a check against measurements. Of the checks against measurements that bear on such cells, r²SCAN+rVV10 passed 2 and missed 1, as the members' records say. It missed the check of changes with doping and alloying. A doped cell is one arrangement in one shape of cell, either of which can decide the sign of a change."], "members": [{"member": "Al", "note": "As the cell repeats, its added Nb and Al atoms form endless rows of sites under 4 Å apart.", "r²SCAN+rVV10": 21.1, "PBEsol": 18.1, "LDA": 20.1}, {"member": "In", "note": "As the cell repeats, its added Nb and In atoms form endless rows of sites under 4 Å apart.", "r²SCAN+rVV10": 25.2, "PBEsol": 23.2, "LDA": 28.0}, {"member": "Sc", "note": "As the cell repeats, its added Nb and Sc atoms form endless rows of sites under 4 Å apart. Its own record lists a doubt.", "r²SCAN+rVV10": 25.0, "PBEsol": 23.0, "LDA": 27.1}, {"member": "Y", "note": "As the cell repeats, its added Nb and Y atoms form endless rows of sites under 4 Å apart.", "r²SCAN+rVV10": 19.6, "PBEsol": 17.2, "LDA": 23.4}], "agreement": {"margin": 0.4, "all methods": {"on_each_member's_sign": {"agree": 4, "disagree": 0}, "on_each_pair's_order": {"agree": 4, "disagree": 1, "too_close_to_tell": 1}}, "PBEsol against r²SCAN+rVV10": {"on_each_member's_sign": {"agree": 4, "disagree": 0}, "on_each_pair's_order": {"agree": 5, "disagree": 0, "too_close_to_tell": 1}, "mean_difference": -2.35, "mean_absolute_difference_as_percent_of_the_mean_size": 10.3, "mean_absolute_difference_in_changes_between_members_as_percent_of_their_mean_size": 16.4}, "LDA against r²SCAN+rVV10": {"on_each_member's_sign": {"agree": 4, "disagree": 0}, "on_each_pair's_order": {"agree": 4, "disagree": 1, "too_close_to_tell": 1}, "mean_difference": 1.92, "mean_absolute_difference_as_percent_of_the_mean_size": 10.7, "mean_absolute_difference_in_changes_between_members_as_percent_of_their_mean_size": 72.9}}}, {"quantity": "the permittivity between fields of ±1 MV/cm along the most polarisable axis", "methods_and_checks": ["DFT in VASP at 0 K, in small ordered cells, from structures that the learned potential PET-MAD proposed. Each functional has its own relaxations. For such cells it has no check against measurements. A doped cell is one arrangement in one shape of cell, either of which can decide the sign of a change."], "members": [{"member": "Al", "note": "As the cell repeats, its added Nb and Al atoms form endless rows of sites under 4 Å apart.", "r²SCAN+rVV10": 47.3, "PBEsol": 57.0, "LDA": 52.6}, {"member": "In", "note": "As the cell repeats, its added Nb and In atoms form endless rows of sites under 4 Å apart.", "r²SCAN+rVV10": 43.4, "PBEsol": 48.4, "LDA": 39.5}, {"member": "Sc", "note": "As the cell repeats, its added Nb and Sc atoms form endless rows of sites under 4 Å apart. Its own record lists a doubt.", "r²SCAN+rVV10": 40.6, "PBEsol": 44.3, "LDA": 36.4}, {"member": "Y", "note": "As the cell repeats, its added Nb and Y atoms form endless rows of sites under 4 Å apart.", "r²SCAN+rVV10": 56.6, "PBEsol": 63.0, "LDA": 48.8}], "agreement": {"margin": 1.5, "all methods": {"on_each_member's_sign": {"agree": 4, "disagree": 0}, "on_each_pair's_order": {"agree": 5, "disagree": 1}}, "PBEsol against r²SCAN+rVV10": {"on_each_member's_sign": {"agree": 4, "disagree": 0}, "on_each_pair's_order": {"agree": 6, "disagree": 0}, "mean_difference": 6.2, "mean_absolute_difference_as_percent_of_the_mean_size": 13.2, "mean_absolute_difference_in_changes_between_members_as_percent_of_their_mean_size": 37.4}, "LDA against r²SCAN+rVV10": {"on_each_member's_sign": {"agree": 4, "disagree": 0}, "on_each_pair's_order": {"agree": 5, "disagree": 1}, "mean_difference": -2.65, "mean_absolute_difference_as_percent_of_the_mean_size": 11.3, "mean_absolute_difference_in_changes_between_members_as_percent_of_their_mean_size": 76.3}}}, {"quantity": "the gap, in eV", "methods_and_checks": ["DFT in VASP at 0 K, in small ordered cells, from structures that the learned potential PET-MAD proposed. Each functional has its own relaxations, but for the hybrids and any G₀W₀, which are on the r²SCAN+rVV10 structures. Of the checks against measurements that bear on such cells, HSE06 passed 1 and missed none, as the members' records say. A doped cell is one arrangement in one shape of cell, either of which can decide the sign of a change."], "members": [{"member": "Al", "note": "As the cell repeats, its added Nb and Al atoms form endless rows of sites under 4 Å apart.", "r²SCAN+rVV10": 3.29, "PBEsol": 2.89, "LDA": 2.94, "HSE06": 4.34, "dielectric-dependent hybrid": 4.76}, {"member": "In", "note": "As the cell repeats, its added Nb and In atoms form endless rows of sites under 4 Å apart.", "r²SCAN+rVV10": 3.23, "PBEsol": 2.82, "LDA": 2.79, "HSE06": 4.27, "dielectric-dependent hybrid": 4.68}, {"member": "Sc", "note": "As the cell repeats, its added Nb and Sc atoms form endless rows of sites under 4 Å apart. Its own record lists a doubt.", "r²SCAN+rVV10": 3.45, "PBEsol": 2.98, "LDA": 2.98, "HSE06": 4.52, "dielectric-dependent hybrid": 4.92}, {"member": "Y", "note": "As the cell repeats, its added Nb and Y atoms form endless rows of sites under 4 Å apart.", "r²SCAN+rVV10": 3.29, "PBEsol": 2.83, "LDA": 2.81, "HSE06": 4.39, "dielectric-dependent hybrid": 4.8}], "agreement": {"margin": 0.02, "all methods": {"on_each_member's_sign": {"agree": 4, "disagree": 0}, "on_each_pair's_order": {"agree": 4, "disagree": 1, "too_close_to_tell": 1}}, "PBEsol against r²SCAN+rVV10": {"on_each_member's_sign": {"agree": 4, "disagree": 0}, "on_each_pair's_order": {"agree": 4, "disagree": 0, "too_close_to_tell": 2}, "mean_difference": -0.435, "mean_absolute_difference_as_percent_of_the_mean_size": 13.1, "mean_absolute_difference_in_changes_between_members_as_percent_of_their_mean_size": 39.4}, "LDA against r²SCAN+rVV10": {"on_each_member's_sign": {"agree": 4, "disagree": 0}, "on_each_pair's_order": {"agree": 4, "disagree": 0, "too_close_to_tell": 2}, "mean_difference": -0.435, "mean_absolute_difference_as_percent_of_the_mean_size": 13.1, "mean_absolute_difference_in_changes_between_members_as_percent_of_their_mean_size": 63.6}, "HSE06 against r²SCAN+rVV10": {"on_each_member's_sign": {"agree": 4, "disagree": 0}, "on_each_pair's_order": {"agree": 5, "disagree": 0, "too_close_to_tell": 1}, "mean_difference": 1.06, "mean_absolute_difference_as_percent_of_the_mean_size": 32.1, "mean_absolute_difference_in_changes_between_members_as_percent_of_their_mean_size": 30.3}, "dielectric-dependent hybrid against r²SCAN+rVV10": {"on_each_member's_sign": {"agree": 4, "disagree": 0}, "on_each_pair's_order": {"agree": 5, "disagree": 0, "too_close_to_tell": 1}, "mean_difference": 1.47, "mean_absolute_difference_as_percent_of_the_mean_size": 44.5, "mean_absolute_difference_in_changes_between_members_as_percent_of_their_mean_size": 27.3}}}]}